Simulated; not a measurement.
{"formula": "Nb2O5", "space_group": "I4/mmm", "property": "point defect", "of": {"defect": "O vacancy", "site": ["O", "16l", 0.0693, 0.2099, 0]}, "method": {"name": "DD-RSH-CAM supercell at one k-point, with the atoms held where r²SCAN left them after a search in PBEsol, and corrected for its size", "program": "VASP 6.6.1, with our DFT code for the band gap and the permittivities, and pydefect 0.10.1 for the correction", "known_error": "Seven anion vacancies' levels were 0.2 eV from measured ones on average."}, "notes": ["A shallow level's depth isn't the hybrid's own, since the model takes its mass and permittivity from the study in r²SCAN.", "The remaining notes are on the crystal's structure and ground state.", "A real form can lie above another if it is made at high pressure or temperature. DFT can also misrank two forms, as r²SCAN puts rutile above anatase, and hcp Co above bcc.", "The gap in r²SCAN is typically 20 to 30% too narrow, by our tests."], "caution": "Some of these results are doubtful; see the notes after them.", "structure": {"cell": {"a": 20.457, "c": 3.802}, "sites": [["Nb", "8i", 0.1313, 0, 0], ["Nb", "8i", 0.4003, 0, 0], ["Nb", "16l", 0.1351, 0.2662, 0], ["O", "8h", 0.0698, 0.0698, 0], ["O", "8h", 0.2061, 0.2061, 0], ["O", "8j", 0.0665, 0.5, 0], ["O", "8j", 0.3554, 0.5, 0], ["O", "16l", 0.0693, 0.2099, 0], ["O", "16l", 0.0687, 0.3475, 0], ["O", "16l", 0.2104, 0.3513, 0]], "relaxed_in": "r²SCAN", "starting_structure": "a calculated one from the Materials Project"}, "values": {"host_band_gap_eV": 3.77, "stable_charges": [2, 1, 0], "further_charges_may_be_stable": true, "transition_levels": [{"charges": "+2/+1", "above_valence_band_eV": 3.77, "below_conduction_band_eV": 0.0, "kind": "shallow donor"}, {"charges": "+1/0", "above_valence_band_eV": 3.77, "below_conduction_band_eV": 0.0, "kind": "shallow donor"}]}, "ground_state": {"method": "r²SCAN", "program": "our DFT code", "energy_above_hull_meV_per_atom": 16, "magnetic_order": "none"}, "notes_on_the_results": {"notes": ["By its imaginary polar vibration the perfect crystal would distort at 0 K, and these numbers are for the undistorted form.", "Charges from +2 to 0 were calculated, in a supercell of 168 atoms whose images lie 11.4 Å apart. There, at one mean-value k-point, away from Γ, VASP relaxed eight defect structures with PBEsol, and then, with r²SCAN, the best at each charge that the defect held. A relaxation stops, often at its first step in the second functional, once it is predicted to gain under 4 meV more in the first or 8 meV in the second, and that gain is counted. One that runs out of steps may have up to 50 meV left. The size correction (after Kumagai and Oba) uses a static permittivity taken as 23 to over 200 by axis. In our DFT code's perturbation theory with r²SCAN a polar vibration is imaginary, at 86i cm⁻¹, so the crystal has no static permittivity of its own, and that vibration is taken as real and very soft. Of three sites it is on the one that is lowest at a charge of +2, by 2.10 and 4.71 eV in PBEsol. Its other charges were started only there, and on another site its levels may differ. Of the seven sites that O has, only three were calculated.", "VASP then ran DD-RSH-CAM on two of the defect's structures and on the perfect cell, with the atoms held. Those are the states that were stable in r²SCAN or might become so, and the hybrid hasn't tested any other charge. The valence-band top is the perfect cell's highest level, moved by r²SCAN's step from its k-point to the true top, and the gap of 3.8 eV is DD-RSH-CAM's by our DFT code. DD-RSH-CAM's share of exact exchange falls from 100% at short range to 21% at long range, which is the inverse of the crystal's electronic permittivity, and is half way between at 0.4 Å. Where a band edge is made of d levels whose shell isn't full, DD-RSH-CAM's gap can be far too wide: by 1 to 3 eV in the monoxides from MnO to NiO (Liu et al., 2020, J. Phys.: Condens. Matter 32, 015502). In our tests it is 0.7 eV too wide in TiO₂, whose shell is empty, and in LiCoO₂, whose cobalt has no moment, it is 6.5 eV where HSE06 gives 4.2.", "As the Fermi level rises through the gap, the defect's charge goes from +2 to +1, then 0. (+2/+1) is shallow: no deeper state of its electron was found, and a hydrogen-like model with a calculated band mass of 0.53 free-electron masses binds it by under 0.01 eV. (+1/0) is shallow: no deeper state of its electron was found, and a hydrogen-like model with a calculated band mass of 0.53 free-electron masses binds it by under 0.01 eV. No negative state was found to be stable in the gap.", "Counting from the valence-band top, the study from r²SCAN's energies, in HSE06's gap of 2.8 eV, has (+2/+1) shallow, under 0.01 eV from the conduction-band bottom by a hydrogen-like model; (+1/0) shallow, under 0.01 eV from the conduction-band bottom by a hydrogen-like model.", "At a charge of +2, its 2 nearest Nb (at first 1.77 to 2.14 Å away) move by 0.1 to 0.3 Å outwards.", "In DD-RSH-CAM some of the charge is in a band at a charge of +1, so that state is left out.", "At a charge of +2, DD-RSH-CAM leaves a force of 1.0 eV/Å, net of any in the perfect cell, on an atom, so that state might gain up to some tenths of an eV by relaxing.", "No run was made at a negative charge, since the search stops where PBEsol shows no level of the defect's own for more electrons, so such a state isn't ruled out.", "These further numbers aren't settled. A state at a charge of +1 isn't counted, since some of the charge is in a band. If it is counted, then by DD-RSH-CAM's own states, at +2 and +1, (+2/+1) lies 0.06 eV below the conduction-band bottom. The energy of so spread an electron depends on the cell. At its one k-point, the perfect crystal's lowest empty level lies 0.16 eV above the conduction-band bottom, and the electron gains up to 0.28 eV by exchange with itself.", "The remaining notes are on the crystal's structure and ground state.", "The crystal lies 16 meV per atom above another structure of this formula, a measured one (COD 1528678) in space group C2/c."]}, "run_times": {"this_property": ["Our DFT code, r²SCAN DFPT permittivity and Born charges with their ground state (56 atoms, 20 k-points, further k-points of its own for the field's response): 78 s on 16 vCPUs (AMD EPYC).", "Our DFT code, RPA@r²SCAN dielectric matrix at one q-point with its ground state (56 atoms, 3 k-points, 3,319 empty bands, 100 eV screening cutoff): 5.7 min on 16 vCPUs (AMD EPYC).", "Our DFT code, DD-RSH-CAM single point (56 atoms, 10 k-points): 3.4 min on 32 vCPUs (AMD EPYC).", "Our DFT code, DD-RSH-CAM's screened stand-in single point with band energies (56 atoms, 10 k-points, bands at 1 k-point): 4.0 min on 32 vCPUs (AMD EPYC).", "Our DFT code, r²SCAN single point (56 atoms, 12 k-points): 36 s on 4 vCPUs (AMD EPYC).", "Our DFT code, HSE06 single point with band energies (56 atoms, 10 k-points, bands at 1 k-point): 2.5 min on 32 vCPUs (AMD EPYC).", "Our DFT code, r²SCAN single point with band energies (56 atoms, 40 k-points, bands at 4 k-points): 18 s on 16 vCPUs (AMD EPYC).", "Our DFT code, r²SCAN DFPT Γ-point phonons, permittivity and Born charges with their ground state (56 atoms, 20 k-points, further k-points of its own for the field's response): 8.0 min on 16 vCPUs (AMD EPYC).", "pydefect, finite-size charge corrections, 11 runs: 4 to 30 s each on 4 vCPUs (AMD EPYC), summing to 1.7 min.", "Its runs, timed or not, include those on the perfect crystal, and the semilocal search for the defect's structures."]}}